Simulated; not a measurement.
{"formula": "ScTiCuZn", "space_group": "F-43m", "property": "Bader charges", "method": {"name": "r²SCAN, with Bader's analysis of the density", "program": "our DFT code", "known_error": "In our tests on over 100 crystals, our DFT code's and VASP's mean charges of an element differed by 0.01 e in the median, and by about 0.3 e at most, in perchlorates, where our DFT code's match a calculation with all the electrons."}, "notes": ["A Bader charge is not an oxidation state: in a salt it's usually smaller, and in an alloy it also counts how the atoms share the space.", "Our own script averages the atoms' charges, and gives any maximum of the density on a bond between two like atoms of a non-metal or metalloid to those atoms.", "Electrons between the atoms, as in an electride, count as an atom's unless the density has a maximum there.", "The remaining notes are on the crystal's structure and ground state.", "r²SCAN can give a metal moments that are too large, or that the real one lacks, and can choose the wrong order."], "values": {"mean_charges_e": {"Sc": 1.48, "Ti": 1.05, "Cu": -1.32, "Zn": -1.2}, "mean_basin_volumes_Å3": {"Sc": 11.2, "Ti": 13.1, "Cu": 20.3, "Zn": 20.6}}, "structure": {"cell": {"a": 6.391}, "sites": [["Sc", "4a", 0, 0, 0], ["Ti", "4b", 0.5, 0.5, 0.5], ["Cu", "4c", 0.25, 0.25, 0.25], ["Zn", "4d", 0.75, 0.75, 0.75]], "relaxed_in": "r²SCAN", "starting_structure": "a calculated one from the Open Quantum Materials Database"}, "ground_state": {"method": "r²SCAN", "program": "our DFT code", "energy_above_hull_meV_per_atom": 76, "magnetic_order": "ferromagnetic"}, "run_times": {"this_property": ["Our DFT code, r²SCAN single point with Bader charges (4 atoms, 16×16×16 k-mesh, spin-polarised): 81 s on 4 vCPUs (Intel Xeon)."]}}